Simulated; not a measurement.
{"formula": "Zr4CoGe", "space_group": "P4/mcc", "property": "magnetic ground state among collinear orders", "method": {"name": "r²SCAN", "program": "dft", "known_error": "On metals of V to Ni other than oxides and halides in our tests, it told rightly whether a magnet has a net moment or is an antiferromagnet in 82 of 96, made strong magnets' net moments 14% too large on average, and gave moments to 13 of 22 that have no magnetic order. Its competing phases and elements may have used any of our builds. Put on one zero, their energies agreed within 0.13 meV per atom in nine of ten, but about one magnetic run in fifty ended in another state."}, "notes": ["The moments are spins alone, and a site's is that within a sphere whose radius is about 0.4 of its atom's shortest bond.", "Moments that are too large can reverse the polarisation's sign, as they do in iron.", "r²SCAN puts the magnetic metals Cr, Fe and Co too low in energy beside many of their compounds, so one that has been made can seem unstable, most of all where that element is among its competing phases.", "In our tests r²SCAN made most magnetic metals' net moments too large, a few by over half. A weak moment can be several times too large, and even a large one may not be real."], "caution": "Some of these results are doubtful; see the notes after them.", "values": {"magnetic_order": "ferrimagnetic", "kind_of_order_is_decided_in_this_method": false, "net_moment_μB_per_formula_unit": 0.05, "magnetisation_T": 0.005, "site_moments_μB": {"Zr": -0.05, "Co": 0.49}, "spin_polarisation_at_fermi_level_percent": -4, "list_of_orders": [{"order": "parallel spins on Co", "energy_meV_per_magnetic_atom": 0}, {"order": "spins opposed in half of the Co–Co pairs at 2.73 Å and all at 6.52 Å", "energy_meV_per_magnetic_atom": 3.7}, {"order": "spins opposed in half of the Co–Co pairs at 2.73 Å and half at 6.52 Å", "energy_meV_per_magnetic_atom": 6.1}, {"order": "spins opposed in none of the Co–Co pairs at 2.73 Å and half at 6.52 Å (0.4 μB on Co)", "energy_meV_per_magnetic_atom": 6.9}, {"order": "spins opposed in all of the Co–Co pairs at 2.73 Å and all at 6.52 Å (0.2 μB on Co)", "energy_meV_per_magnetic_atom": 10.6}]}, "structure": {"cell": {"a": 6.521, "c": 5.457}, "sites": [["Zr", "8m", 0.1523, 0.3265, 0], ["Co", "2a", 0, 0, 0.25], ["Ge", "2c", 0.5, 0.5, 0.25]], "relaxed_in": "r²SCAN", "starting_structure": "a calculated one, made by putting other elements into a structure from the Materials Project or the Crystallography Open Database and relaxing it with the learned potential PET-OMat"}, "ground_state": {"method": "r²SCAN", "program": "dft", "energy_above_hull_meV_per_atom": 73}, "notes_on_the_results": {"notes": ["By their coarse meshes of k-points, the list's energies can be several meV off.", "The polarisation is averaged over about 0.1 eV, and is negative since it favours the minority spin.", "The magnetic order is undecided, since the lowest states are too close to rank with confidence. The values are for one of them. The sites' moments are largely cancelled by an opposed spin that is spread over the other atoms and between them. DFT often gives a metal weak moments that the real one lacks, so this one's may not be real.", "This is the lowest state found from ten collinear starts. The list's distances and energies, per Co, are from rougher runs with fewer k-points, on the structure relaxed from parallel spins. With the two compared states relaxed and with the full k-points, the best other state whose large spins aren't parallel lies 1.0 meV per Co higher. The list leaves out further states, from +7.8 up."]}}